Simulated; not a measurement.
{"formula": "HoFeC2", "space_group": "Amm2", "property": "electric field gradients and quadrupole couplings", "method": {"name": "r²SCAN", "program": "our DFT code", "known_error": "In our tests on 74 crystals, none a known magnet or with a U, 83 quadrupole couplings lay typically 10% from the measured ones, but small ones can be far off, and in four salts with nearly degenerate d orbitals Fe's Mössbauer splittings were mostly 1.6 to 3 times too large."}, "notes": ["The gradients are for atoms at rest. Vzz is the tensor's principal value of largest size.", "The gradients are those of the magnetic state, whose order, uneven filling of the orbitals or slight distortion can give a site a gradient or an asymmetry that the structure's symmetry forbids. Where it makes a site's atoms differ, the largest is given.", "In our tests on five metals of lanthanides with 4f in the core, each relaxed in both codes, our DFT code's and VASP's gradients at atoms other than the lanthanide and Pt differed by up to a quarter, and small ones and their asymmetries by more.", "The remaining notes are on the crystal's structure and ground state.", "Ho is calculated as trivalent, with its 4f electrons held in the core, so their moment and levels are left out. Its PAW file is pslibrary's, regenerated with an added f projector that was set by agreement with VASP.", "r²SCAN puts the magnetic metals Cr, Fe and Co too low in energy beside many of their compounds, so one that has been made can seem unstable, most of all where that element is among its competing phases.", "r²SCAN can give a metal moments that are too large, or that the real one lacks, and can choose the wrong order."], "caution": "Some of these results are doubtful; see the notes after them.", "structure": {"cell": {"a": 3.629, "b": 4.509, "c": 5.913}, "sites": [["Ho", "2a", 0, 0, 0], ["Fe", "2b", 0.5, 0, 0.4083], ["C", "4e", 0.5, 0.1574, 0.7144]], "relaxed_in": "r²SCAN", "starting_structure": "a calculated one from the Materials Project"}, "values": {"sites": {"Ho": {"Vzz_1e21_V_per_m2": null}, "Fe": {"Vzz_1e21_V_per_m2": -6.52, "asymmetry": 0.71}, "C": {"Vzz_1e21_V_per_m2": 2.05, "asymmetry": 0.65, "Vzz_axis": "along a"}}}, "ground_state": {"method": "r²SCAN", "program": "our DFT code", "energy_above_hull_meV_per_atom": 25, "magnetic_order_without_4f_moments": "antiferromagnetic"}, "notes_on_the_results": {"notes": ["In 10²¹ V/m², Vzz comes out as −3.11 (asymmetry 0.52) at Ho. That isn't given as a value, since the 4f electrons are frozen as a round shell, which leaves out their own gradient.", "By Löwdin's projections, C's p orbital along the axis of Vzz holds 1.09 electrons, and the two across it 1.15 each on average. These counts move charge from anions to cations, so they compare only between sites with like neighbours, and to about 0.03 electron. In our tests an imbalance of under 0.2 electron followed the gradient poorly.", "At Fe, a coarser mesh of k-points may change the gradient by up to a quarter, or by 0.04 × 10²¹ V/m² where it is small.", "The remaining notes are on the crystal's structure and ground state.", "Against the structure on which the magnetic orders were first compared, the lowest one's relaxation strains the crystal by up to 1.6%."]}, "run_times": {"this_property": ["Our DFT code, r²SCAN single point with electric field gradients, 2 runs (8 atoms, spin-polarised): 39 s (2,025 k-points) and 68 s (4,320 k-points) on 16 vCPUs (AMD EPYC).", "Our DFT code, r²SCAN single point (8 atoms, 2,304 k-points, spin-polarised): 51 s on 16 vCPUs (AMD EPYC).", "Together these used 42 vCPU-minutes."]}}